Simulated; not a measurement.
{"material": "amorphous Ba₀.₇Hf₀.₃O₀.₇₉N₀.₃₄ on 4H-SiC", "family": "amorphous insulators on GaN and silicon carbide", "design": {"channel": "4H-SiC", "host": "Ba", "guest": "Hf", "share": 0.3, "nitrogen": 0.3}, "what": "one periodic stack of amorphous Ba₀.₇Hf₀.₃O₀.₇₉N₀.₃₄ and 4H-SiC(0001), with two interfaces", "formula": "Ba30Hf13C120H24N18O41Si120", "method": "Quenched from the melt with the learned potential PET-MAD, and partly relaxed in r²SCAN with the channel's inner planes held. The barriers use this stack's line-up, HSE06 edges for the channel, and dielectric-dependent PBE0 edges for the vibrating glass. The channel is two mirrored halves, whose backs are capped with hydrogen and face each other across a gap.", "check_against_measurements": {"summary": "Barriers for holes were compared with 18 photoemission values from three groups, mostly of simple oxides on GaN. A change of insulator within one group's values was 0.63 eV off, against 1.03 eV for predicting no change, but among the metal oxides alone it was hardly better than predicting no change. Barriers for electrons failed the same check (1.6 eV off, no better than no change), and oxynitrides, the interface's own dipole and the other properties are unchecked.", "properties": {"barrier for holes": {"bar": "missed, with an error in a change of 0.63 eV, where 0.5 was allowed and predicting no change gives 1.03", "least_change_taken_as_resolved": "0.65 eV"}}, "failed": {"barrier for electrons": "an error in a change of 1.63 eV, against a bar of 0.50 and 1.60 for predicting no change"}}, "known_limit": "Against 12 measured cases on GaN and SiC, ten of this method's conduction edges were within about 0.8 eV, as often high as low. MgO's was about 3 eV too low, and that of an oxide of Al and Ti 1.5 eV too high. So a change in the barrier for electrons between insulators was no better than predicting none.", "caveats": ["By our own rule, a cell is partly crystallised if its cations' strongest Bragg peak is over half a perfect crystal's. Glassy ones have 0.15 to 0.4 of it, and some lie between.", "The hybrid's gaps of these glasses can miss those of real films by about 2 eV either way. Silica's is 9.9 eV against a measured 8.9 (Afanas'ev and Stesmans, 2000), and MgO's barriers on GaN are 2.3 eV for holes and 0.1 for electrons, against a measured 1.2 and 2.8 (Supardan and colleagues, 2019)."], "quench_ps": 13.8, "partly_crystallised": false, "strongest_bragg_peak_of_the_cations": 0.429, "barriers_ev": {"electrons": -0.25, "holes": 0.287}, "r2scan_gap_at_one_k_point_ev": 0.715, "largest_force_left_ev_angstrom": 0.145, "structure_from_learned_potential": {"lattice_angstrom": [[9.228, 5.328, 0.0], [-9.228, 5.328, 0.0], [0.0, 0.0, 51.428]], "sites_fractional": [["Si", 0.9982, 0.5062, 0.5347], ["Si", 0.1715, 0.8346, 0.5359], ["Si", 0.9946, 0.997, 0.5355], ["Si", 0.1685, 0.3367, 0.5346], ["Si", 0.3322, 0.6653, 0.5353], ["Si", 0.3316, 0.1617, 0.5263], ["Si", 0.4997, 0.4927, 0.5365], ["Si", 0.6642, 0.8262, 0.5361], ["Si", 0.5065, 0.0016, 0.5337], ["Si", 0.666, 0.3309, 0.5256], ["Si", 0.8303, 0.6678, 0.5259], ["Si", 0.839, 0.1744, 0.5349], ["C", 0.1662, 0.6677, 0.5217], ["C", 0.3354, 0.9975, 0.5203], ["C", 0.1641, 0.1642, 0.5217], ["C", 0.3364, 0.4992, 0.5219], ["C", 0.5009, 0.8318, 0.5215], ["C", 0.4987, 0.3306, 0.5199], ["C", 0.662, 0.6615, 0.5204], ["C", 0.8318, 0.0003, 0.5225], ["C", 0.6713, 0.1677, 0.5199], ["C", 0.8314, 0.5003, 0.5198], ["C", 0.0013, 0.8336, 0.5219], ["C", 0.0027, 0.3393, 0.5216], ["Si", 0.1674, 0.6666, 0.4849], ["Si", 0.3336, 0.9981, 0.4835], ["Si", 0.1651, 0.1663, 0.4839], ["Si", 0.3339, 0.5008, 0.4851], ["Si", 0.5002, 0.8327, 0.485], ["Si", 0.4994, 0.3337, 0.4826], ["Si", 0.6644, 0.6663, 0.4836], ["Si", 0.8326, 0.0, 0.4852], ["Si", 0.6677, 0.1657, 0.4832], ["Si", 0.8339, 0.5, 0.4824], ["Si", 0.0006, 0.834, 0.484], ["Si", 0.0015, 0.3351, 0.4848], ["C", 0.1667, 0.5, 0.4718], ["C", 0.3333, 0.8333, 0.4718], ["C", 0.1667, 1.0, 0.4718], ["C", 0.3333, 0.3333, 0.4718], ["C", 0.5, 0.6667, 0.4718], ["C", 0.5, 0.1667, 0.4718], ["C", 0.6667, 0.5, 0.4718], ["C", 0.8333, 0.8333, 0.4718], ["C", 0.6667, 1.0, 0.4718], ["C", 0.8333, 0.3333, 0.4718], ["C", 0.0, 0.6667, 0.4718], ["C", 0.0, 0.1667, 0.4718], ["Si", 0.1667, 0.5, 0.435], ["Si", 0.3333, 0.8333, 0.435], ["Si", 0.1667, 1.0, 0.435], ["Si", 0.3333, 0.3333, 0.435], ["Si", 0.5, 0.6667, 0.435], ["Si", 0.5, 0.1667, 0.435], ["Si", 0.6667, 0.5, 0.435], ["Si", 0.8333, 0.8333, 0.435], ["Si", 0.6667, 1.0, 0.435], ["Si", 0.8333, 0.3333, 0.435], ["Si", 0.0, 0.6667, 0.435], ["Si", 0.0, 0.1667, 0.435], ["C", 0.1667, 0.6667, 0.4227], ["C", 0.3333, 0.0, 0.4227], ["C", 0.1667, 0.1667, 0.4227], ["C", 0.3333, 0.5, 0.4227], ["C", 0.5, 0.8333, 0.4227], ["C", 0.5, 0.3333, 0.4227], ["C", 0.6667, 0.6667, 0.4227], ["C", 0.8333, 0.0, 0.4227], ["C", 0.6667, 0.1667, 0.4227], ["C", 0.8333, 0.5, 0.4227], ["C", 0.0, 0.8333, 0.4227], ["C", 0.0, 0.3333, 0.4227], ["Si", 0.1667, 0.6667, 0.386], ["Si", 0.3333, 0.0, 0.386], ["Si", 0.1667, 0.1667, 0.386], ["Si", 0.3333, 0.5, 0.386], ["Si", 0.5, 0.8333, 0.386], ["Si", 0.5, 0.3333, 0.386], ["Si", 0.6667, 0.6667, 0.386], ["Si", 0.8333, 0.0, 0.386], ["Si", 0.6667, 0.1667, 0.386], ["Si", 0.8333, 0.5, 0.386], ["Si", 0.0, 0.8333, 0.386], ["Si", 0.0, 0.3333, 0.386], ["C", 1.0, 0.5, 0.3739], ["C", 0.1667, 0.8333, 0.3739], ["C", 0.0, 0.0, 0.3739], ["C", 0.1667, 0.3333, 0.3739], ["C", 0.3333, 0.6667, 0.3739], ["C", 0.3333, 0.1667, 0.3739], ["C", 0.5, 0.5, 0.3739], ["C", 0.6667, 0.8333, 0.3739], ["C", 0.5, 1.0, 0.3739], ["C", 0.6667, 0.3333, 0.3739], ["C", 0.8333, 0.6667, 0.3739], ["C", 0.8333, 0.1667, 0.3739], ["Si", 1.0, 0.5, 0.337], ["Si", 0.1667, 0.8333, 0.337], ["Si", 0.0, 0.0, 0.337], ["Si", 0.1667, 0.3333, 0.337], ["Si", 0.3333, 0.6667, 0.337], ["Si", 0.3333, 0.1667, 0.337], ["Si", 0.5, 0.5, 0.337], ["Si", 0.6667, 0.8333, 0.337], ["Si", 0.5, 1.0, 0.337], ["Si", 0.6667, 0.3333, 0.337], ["Si", 0.8333, 0.6667, 0.337], ["Si", 0.8333, 0.1667, 0.337], ["C", 0.1667, 0.6667, 0.3248], ["C", 0.3333, 0.0, 0.3248], ["C", 0.1667, 0.1667, 0.3248], ["C", 0.3333, 0.5, 0.3248], ["C", 0.5, 0.8333, 0.3248], ["C", 0.5, 0.3333, 0.3248], ["C", 0.6667, 0.6667, 0.3248], ["C", 0.8333, 0.0, 0.3248], ["C", 0.6667, 0.1667, 0.3248], ["C", 0.8333, 0.5, 0.3248], ["C", 0.0, 0.8333, 0.3248], ["C", 0.0, 0.3333, 0.3248], ["H", 0.1667, 0.6667, 0.304], ["H", 0.3333, 0.0, 0.304], ["H", 0.1667, 0.1667, 0.304], ["H", 0.3333, 0.5, 0.304], ["H", 0.5, 0.8333, 0.304], ["H", 0.5, 0.3333, 0.304], ["H", 0.6667, 0.6667, 0.304], ["H", 0.8333, 0.0, 0.304], ["H", 0.6667, 0.1667, 0.304], ["H", 0.8333, 0.5, 0.304], ["H", 0.0, 0.8333, 0.304], ["H", 0.0, 0.3333, 0.304], ["Si", 0.9961, 0.5078, 0.998], ["Si", 0.1713, 0.8347, 0.0008], ["Si", 0.0042, 0.0114, 0.0005], ["Si", 0.1652, 0.3384, 0.9967], ["Si", 0.3322, 0.6661, 0.9992], ["Si", 0.3344, 0.163, 0.999], ["Si", 0.4972, 0.4958, 0.9974], ["Si", 0.667, 0.8377, 0.9985], ["Si", 0.5031, 0.9985, 0.9991], ["Si", 0.6665, 0.332, 0.9989], ["Si", 0.8309, 0.6706, 0.9989], ["Si", 0.8348, 0.1712, 0.0102], ["C", 0.1659, 0.6668, 0.0123], ["C", 0.3371, 1.0, 0.0124], ["C", 0.1702, 0.1734, 0.0115], ["C", 0.3327, 0.4991, 0.0111], ["C", 0.5003, 0.8328, 0.0119], ["C", 0.5, 0.332, 0.0112], ["C", 0.6643, 0.668, 0.0107], ["C", 0.8343, 0.002, 0.0128], ["C", 0.6654, 0.1668, 0.0132], ["C", 0.8301, 0.5033, 0.0116], ["C", 0.001, 0.8382, 0.0112], ["C", 0.0011, 0.3401, 0.0118], ["Si", 0.1666, 0.6667, 0.0487], ["Si", 0.3341, 0.9998, 0.0488], ["Si", 0.1682, 0.1687, 0.0484], ["Si", 0.3336, 0.4994, 0.048], ["Si", 0.4994, 0.8323, 0.0485], ["Si", 0.4999, 0.3337, 0.0482], ["Si", 0.6652, 0.6661, 0.048], ["Si", 0.8333, 0.9987, 0.05], ["Si", 0.6649, 0.1666, 0.05], ["Si", 0.8326, 0.5012, 0.0484], ["Si", 0.0003, 0.834, 0.0485], ["Si", 0.0021, 0.3363, 0.0494], ["C", 0.1667, 0.5, 0.0611], ["C", 0.3333, 0.8333, 0.0611], ["C", 0.1667, 1.0, 0.0611], ["C", 0.3333, 0.3333, 0.0611], ["C", 0.5, 0.6667, 0.0611], ["C", 0.5, 0.1667, 0.0611], ["C", 0.6667, 0.5, 0.0611], ["C", 0.8333, 0.8333, 0.0611], ["C", 0.6667, 1.0, 0.0611], ["C", 0.8333, 0.3333, 0.0611], ["C", 0.0, 0.6667, 0.0611], ["C", 0.0, 0.1667, 0.0611], ["Si", 0.1667, 0.5, 0.0979], ["Si", 0.3333, 0.8333, 0.0979], ["Si", 0.1667, 1.0, 0.0979], ["Si", 0.3333, 0.3333, 0.0979], ["Si", 0.5, 0.6667, 0.0979], ["Si", 0.5, 0.1667, 0.0979], ["Si", 0.6667, 0.5, 0.0979], ["Si", 0.8333, 0.8333, 0.0979], ["Si", 0.6667, 1.0, 0.0979], ["Si", 0.8333, 0.3333, 0.0979], ["Si", 0.0, 0.6667, 0.0979], ["Si", 0.0, 0.1667, 0.0979], ["C", 0.1667, 0.6667, 0.1102], ["C", 0.3333, 0.0, 0.1102], ["C", 0.1667, 0.1667, 0.1102], ["C", 0.3333, 0.5, 0.1102], ["C", 0.5, 0.8333, 0.1102], ["C", 0.5, 0.3333, 0.1102], ["C", 0.6667, 0.6667, 0.1102], ["C", 0.8333, 0.0, 0.1102], ["C", 0.6667, 0.1667, 0.1102], ["C", 0.8333, 0.5, 0.1102], ["C", 0.0, 0.8333, 0.1102], ["C", 0.0, 0.3333, 0.1102], ["Si", 0.1667, 0.6667, 0.1469], ["Si", 0.3333, 0.0, 0.1469], ["Si", 0.1667, 0.1667, 0.1469], ["Si", 0.3333, 0.5, 0.1469], ["Si", 0.5, 0.8333, 0.1469], ["Si", 0.5, 0.3333, 0.1469], ["Si", 0.6667, 0.6667, 0.1469], ["Si", 0.8333, 0.0, 0.1469], ["Si", 0.6667, 0.1667, 0.1469], ["Si", 0.8333, 0.5, 0.1469], ["Si", 0.0, 0.8333, 0.1469], ["Si", 0.0, 0.3333, 0.1469], ["C", 1.0, 0.5, 0.159], ["C", 0.1667, 0.8333, 0.159], ["C", 0.0, 0.0, 0.159], ["C", 0.1667, 0.3333, 0.159], ["C", 0.3333, 0.6667, 0.159], ["C", 0.3333, 0.1667, 0.159], ["C", 0.5, 0.5, 0.159], ["C", 0.6667, 0.8333, 0.159], ["C", 0.5, 1.0, 0.159], ["C", 0.6667, 0.3333, 0.159], ["C", 0.8333, 0.6667, 0.159], ["C", 0.8333, 0.1667, 0.159], ["Si", 1.0, 0.5, 0.1958], ["Si", 0.1667, 0.8333, 0.1958], ["Si", 0.0, 0.0, 0.1958], ["Si", 0.1667, 0.3333, 0.1958], ["Si", 0.3333, 0.6667, 0.1958], ["Si", 0.3333, 0.1667, 0.1958], ["Si", 0.5, 0.5, 0.1958], ["Si", 0.6667, 0.8333, 0.1958], ["Si", 0.5, 1.0, 0.1958], ["Si", 0.6667, 0.3333, 0.1958], ["Si", 0.8333, 0.6667, 0.1958], ["Si", 0.8333, 0.1667, 0.1958], ["C", 0.1667, 0.6667, 0.2081], ["C", 0.3333, 0.0, 0.2081], ["C", 0.1667, 0.1667, 0.2081], ["C", 0.3333, 0.5, 0.2081], ["C", 0.5, 0.8333, 0.2081], ["C", 0.5, 0.3333, 0.2081], ["C", 0.6667, 0.6667, 0.2081], ["C", 0.8333, 0.0, 0.2081], ["C", 0.6667, 0.1667, 0.2081], ["C", 0.8333, 0.5, 0.2081], ["C", 0.0, 0.8333, 0.2081], ["C", 0.0, 0.3333, 0.2081], ["H", 0.1667, 0.6667, 0.2289], ["H", 0.3333, 0.0, 0.2289], ["H", 0.1667, 0.1667, 0.2289], ["H", 0.3333, 0.5, 0.2289], ["H", 0.5, 0.8333, 0.2289], ["H", 0.5, 0.3333, 0.2289], ["H", 0.6667, 0.6667, 0.2289], ["H", 0.8333, 0.0, 0.2289], ["H", 0.6667, 0.1667, 0.2289], ["H", 0.8333, 0.5, 0.2289], ["H", 0.0, 0.8333, 0.2289], ["H", 0.0, 0.3333, 0.2289], ["Hf", 0.1359, 0.5059, 0.9433], ["Ba", 0.7866, 0.0064, 0.5986], ["N", 0.853, 0.6219, 0.8015], ["N", 0.898, 0.1878, 0.8575], ["N", 0.0353, 0.7613, 0.7004], ["O", 0.8125, 0.4655, 0.8652], ["Ba", 0.6615, 0.9595, 0.8515], ["Ba", 0.3775, 0.5524, 0.7283], ["N", 0.5217, 0.0249, 0.5657], ["O", 0.6856, 0.8624, 0.9674], ["O", 0.1512, 0.7256, 0.6419], ["N", 0.9797, 0.3979, 0.9129], ["O", 0.3674, 0.5089, 0.6211], ["N", 0.6385, 0.1727, 0.8943], ["O", 0.3761, 0.9719, 0.7185], ["Hf", 0.842, 0.3037, 0.8822], ["O", 0.0014, 0.0237, 0.9683], ["Ba", 0.5213, 0.6822, 0.9365], ["N", 0.0018, 0.3307, 0.7958], ["Ba", 0.2387, 0.159, 0.5904], ["N", 0.145, 0.3441, 0.964], ["Ba", 0.7247, 0.3317, 0.79], ["O", 0.1651, 0.518, 0.8405], ["O", 0.9965, 0.9924, 0.5669], ["O", 0.3932, 0.1179, 0.7986], ["O", 0.2815, 0.6887, 0.7517], ["Hf", 0.0676, 0.3091, 0.833], ["Ba", 0.506, 0.4477, 0.6564], ["N", 0.0903, 0.9193, 0.9163], ["O", 0.495, 0.4871, 0.9656], ["Hf", 0.4748, 0.6332, 0.5876], ["Hf", 0.8322, 0.632, 0.8395], ["Ba", 0.9057, 0.3335, 0.724], ["O", 0.8376, 0.6886, 0.9663], ["O", 0.5793, 0.2757, 0.6408], ["Hf", 0.7784, 0.9959, 0.7722], ["O", 0.1344, 0.325, 0.7355], ["Ba", 0.0667, 0.2198, 0.6614], ["O", 0.5256, 0.0072, 0.9681], ["O", 0.5023, 0.8166, 0.6108], ["N", 0.707, 0.1034, 0.7514], ["Ba", 0.1315, 0.6446, 0.879], ["Ba", 0.013, 0.9817, 0.8713], ["O", 0.6857, 0.1942, 0.6877], ["Ba", 0.0908, 0.9305, 0.8009], ["Ba", 0.3646, 0.9403, 0.9311], ["O", 0.5789, 0.6908, 0.6836], ["Ba", 0.4465, 0.9493, 0.7725], ["O", 0.1731, 0.8387, 0.9687], ["Hf", 0.207, 0.7828, 0.7249], ["N", 0.9907, 0.5171, 0.9654], ["O", 0.3729, 0.0279, 0.6116], ["Ba", 0.0798, 0.4397, 0.5975], ["O", 0.3258, 0.1412, 0.9679], ["Ba", 0.1172, 0.61, 0.7957], ["O", 0.8295, 0.5359, 0.6591], ["Hf", 0.1231, 0.276, 0.7726], ["O", 0.9657, 0.5207, 0.565], ["Hf", 0.3726, 0.2821, 0.8109], ["Hf", 0.7685, 0.3182, 0.6564], ["O", 0.7389, 0.4244, 0.7447], ["O", 0.8371, 0.2539, 0.6261], ["N", 0.1879, 0.8559, 0.5681], ["Hf", 0.045, 0.6232, 0.6733], ["O", 0.0336, 0.7797, 0.8478], ["Hf", 0.0218, 0.8669, 0.952], ["O", 0.6733, 0.8002, 0.7553], ["Ba", 0.7873, 0.4831, 0.9349], ["O", 0.6449, 0.9329, 0.8036], ["O", 0.312, 0.2427, 0.6841], ["O", 0.2866, 0.6648, 0.9173], ["O", 0.2252, 0.653, 0.6959], ["N", 0.3448, 0.3872, 0.7809], ["Ba", 0.9727, 0.7696, 0.5964], ["N", 0.3272, 0.6634, 0.5684], ["Ba", 0.2669, 0.2532, 0.9359], ["Ba", 0.6378, 0.2637, 0.5921], ["O", 0.3265, 0.6644, 0.9677], ["O", 0.747, 0.758, 0.8474], ["O", 0.9814, 0.4081, 0.6736], ["O", 0.1226, 0.8258, 0.7572], ["O", 0.9104, 0.0304, 0.6931], ["Ba", 0.6469, 0.948, 0.7074], ["N", 0.6597, 0.7885, 0.5678], ["O", 0.1632, 0.3229, 0.5656], ["O", 0.562, 0.4193, 0.8286], ["N", 0.1922, 0.2076, 0.8335], ["Ba", 0.1142, 0.0642, 0.7219], ["N", 0.9968, 0.0566, 0.7699], ["N", 0.5034, 0.4675, 0.5687], ["O", 0.839, 0.198, 0.5658], ["Ba", 0.5829, 0.6517, 0.8009], ["Ba", 0.3077, 0.0219, 0.657], ["Ba", 0.7957, 0.1512, 0.9485], ["O", 0.6721, 0.3106, 0.9681], ["Ba", 0.5302, 0.3209, 0.8737], ["O", 0.0381, 0.0061, 0.6301], ["Ba", 0.5285, 0.2445, 0.7184], ["Ba", 0.8509, 0.8048, 0.6681], ["Hf", 0.3718, 0.8792, 0.5881], ["Ba", 0.3914, 0.7051, 0.6529], ["Ba", 0.8468, 0.6899, 0.7463]]}, "structure_after_r2scan": {"lattice_angstrom": [[9.228, 5.328, 0.0], [-9.228, 5.328, 0.0], [0.0, 0.0, 51.428]], "sites_fractional": [["Si", 0.9971, 0.5012, 0.5345], ["Si", 0.169, 0.8292, 0.5351], ["Si", 0.9987, 0.998, 0.5364], ["Si", 0.1675, 0.3362, 0.5347], ["Si", 0.3321, 0.6653, 0.5352], ["Si", 0.3309, 0.1606, 0.5254], ["Si", 0.498, 0.4926, 0.5359], ["Si", 0.6651, 0.8271, 0.536], ["Si", 0.5027, 0.0051, 0.5346], ["Si", 0.6654, 0.3308, 0.5244], ["Si", 0.8298, 0.6682, 0.5266], ["Si", 0.8384, 0.1702, 0.5348], ["C", 0.1646, 0.6636, 0.5213], ["C", 0.3327, 0.996, 0.52], ["C", 0.1647, 0.1651, 0.5216], ["C", 0.3352, 0.4993, 0.5217], ["C", 0.5007, 0.8349, 0.5222], ["C", 0.4981, 0.3303, 0.5196], ["C", 0.6616, 0.6614, 0.5205], ["C", 0.8335, 0.9989, 0.5227], ["C", 0.6704, 0.1669, 0.5202], ["C", 0.8317, 0.5008, 0.5198], ["C", 0.0011, 0.8333, 0.522], ["C", 0.0012, 0.336, 0.5214], ["Si", 0.167, 0.6655, 0.4849], ["Si", 0.3329, 0.9976, 0.4834], ["Si", 0.1651, 0.1663, 0.4839], ["Si", 0.3336, 0.5008, 0.4851], ["Si", 0.5002, 0.8336, 0.4854], ["Si", 0.4992, 0.3335, 0.4824], ["Si", 0.6646, 0.6663, 0.4838], ["Si", 0.8333, 0.9997, 0.4855], ["Si", 0.6674, 0.1653, 0.4833], ["Si", 0.8342, 0.5004, 0.4824], ["Si", 0.0001, 0.8338, 0.4842], ["Si", 0.0016, 0.3347, 0.4848], ["C", 0.1667, 0.5, 0.4718], ["C", 0.3333, 0.8333, 0.4718], ["C", 0.1667, 1.0, 0.4718], ["C", 0.3333, 0.3333, 0.4718], ["C", 0.5, 0.6667, 0.4718], ["C", 0.5, 0.1667, 0.4718], ["C", 0.6667, 0.5, 0.4718], ["C", 0.8333, 0.8333, 0.4718], ["C", 0.6667, 1.0, 0.4718], ["C", 0.8333, 0.3333, 0.4718], ["C", 0.0, 0.6667, 0.4718], ["C", 0.0, 0.1667, 0.4718], ["Si", 0.1667, 0.5, 0.435], ["Si", 0.3333, 0.8333, 0.435], ["Si", 0.1667, 1.0, 0.435], ["Si", 0.3333, 0.3333, 0.435], ["Si", 0.5, 0.6667, 0.435], ["Si", 0.5, 0.1667, 0.435], ["Si", 0.6667, 0.5, 0.435], ["Si", 0.8333, 0.8333, 0.435], ["Si", 0.6667, 1.0, 0.435], ["Si", 0.8333, 0.3333, 0.435], ["Si", 0.0, 0.6667, 0.435], ["Si", 0.0, 0.1667, 0.435], ["C", 0.1667, 0.6667, 0.4227], ["C", 0.3333, 0.0, 0.4227], ["C", 0.1667, 0.1667, 0.4227], ["C", 0.3333, 0.5, 0.4227], ["C", 0.5, 0.8333, 0.4227], ["C", 0.5, 0.3333, 0.4227], ["C", 0.6667, 0.6667, 0.4227], ["C", 0.8333, 0.0, 0.4227], ["C", 0.6667, 0.1667, 0.4227], ["C", 0.8333, 0.5, 0.4227], ["C", 0.0, 0.8333, 0.4227], ["C", 0.0, 0.3333, 0.4227], ["Si", 0.1667, 0.6667, 0.386], ["Si", 0.3333, 0.0, 0.386], ["Si", 0.1667, 0.1667, 0.386], ["Si", 0.3333, 0.5, 0.386], ["Si", 0.5, 0.8333, 0.386], ["Si", 0.5, 0.3333, 0.386], ["Si", 0.6667, 0.6667, 0.386], ["Si", 0.8333, 0.0, 0.386], ["Si", 0.6667, 0.1667, 0.386], ["Si", 0.8333, 0.5, 0.386], ["Si", 0.0, 0.8333, 0.386], ["Si", 0.0, 0.3333, 0.386], ["C", 1.0, 0.5, 0.3739], ["C", 0.1667, 0.8333, 0.3739], ["C", 0.0, 0.0, 0.3739], ["C", 0.1667, 0.3333, 0.3739], ["C", 0.3333, 0.6667, 0.3739], ["C", 0.3333, 0.1667, 0.3739], ["C", 0.5, 0.5, 0.3739], ["C", 0.6667, 0.8333, 0.3739], ["C", 0.5, 1.0, 0.3739], ["C", 0.6667, 0.3333, 0.3739], ["C", 0.8333, 0.6667, 0.3739], ["C", 0.8333, 0.1667, 0.3739], ["Si", 1.0, 0.5, 0.337], ["Si", 0.1667, 0.8333, 0.337], ["Si", 0.0, 0.0, 0.337], ["Si", 0.1667, 0.3333, 0.337], ["Si", 0.3333, 0.6667, 0.337], ["Si", 0.3333, 0.1667, 0.337], ["Si", 0.5, 0.5, 0.337], ["Si", 0.6667, 0.8333, 0.337], ["Si", 0.5, 1.0, 0.337], ["Si", 0.6667, 0.3333, 0.337], ["Si", 0.8333, 0.6667, 0.337], ["Si", 0.8333, 0.1667, 0.337], ["C", 0.1667, 0.6667, 0.3248], ["C", 0.3333, 0.0, 0.3248], ["C", 0.1667, 0.1667, 0.3248], ["C", 0.3333, 0.5, 0.3248], ["C", 0.5, 0.8333, 0.3248], ["C", 0.5, 0.3333, 0.3248], ["C", 0.6667, 0.6667, 0.3248], ["C", 0.8333, 0.0, 0.3248], ["C", 0.6667, 0.1667, 0.3248], ["C", 0.8333, 0.5, 0.3248], ["C", 0.0, 0.8333, 0.3248], ["C", 0.0, 0.3333, 0.3248], ["H", 0.1667, 0.6667, 0.304], ["H", 0.3333, 0.0, 0.304], ["H", 0.1667, 0.1667, 0.304], ["H", 0.3333, 0.5, 0.304], ["H", 0.5, 0.8333, 0.304], ["H", 0.5, 0.3333, 0.304], ["H", 0.6667, 0.6667, 0.304], ["H", 0.8333, 0.0, 0.304], ["H", 0.6667, 0.1667, 0.304], ["H", 0.8333, 0.5, 0.304], ["H", 0.0, 0.8333, 0.304], ["H", 0.0, 0.3333, 0.304], ["Si", 0.9968, 0.5068, 0.9981], ["Si", 0.171, 0.8345, 0.0012], ["Si", 0.004, 0.0106, 0.0007], ["Si", 0.1663, 0.3371, 0.9976], ["Si", 0.3323, 0.6661, 0.9994], ["Si", 0.3343, 0.1637, 0.9987], ["Si", 0.4973, 0.4956, 0.9977], ["Si", 0.6668, 0.8367, 0.9991], ["Si", 0.5012, 0.9976, 0.9995], ["Si", 0.6665, 0.3315, 0.9989], ["Si", 0.8288, 0.6671, 0.9992], ["Si", 0.8351, 0.1708, 0.0098], ["C", 0.1661, 0.6666, 0.0124], ["C", 0.3362, 0.0004, 0.0125], ["C", 0.17, 0.1721, 0.0118], ["C", 0.3333, 0.4997, 0.0113], ["C", 0.4998, 0.8322, 0.0121], ["C", 0.5002, 0.3317, 0.0112], ["C", 0.6642, 0.6673, 0.011], ["C", 0.8344, 0.0019, 0.013], ["C", 0.6656, 0.1662, 0.0131], ["C", 0.8303, 0.5019, 0.0116], ["C", 0.9997, 0.8366, 0.0112], ["C", 0.0012, 0.3394, 0.012], ["Si", 0.1665, 0.6665, 0.0487], ["Si", 0.334, 0.9998, 0.0488], ["Si", 0.1684, 0.1684, 0.0484], ["Si", 0.3337, 0.4995, 0.048], ["Si", 0.499, 0.832, 0.0485], ["Si", 0.4999, 0.3335, 0.0481], ["Si", 0.6651, 0.6657, 0.0481], ["Si", 0.8333, 0.999, 0.05], ["Si", 0.6651, 0.1665, 0.0499], ["Si", 0.8325, 0.5008, 0.0483], ["Si", 0.0, 0.8338, 0.0485], ["Si", 0.0017, 0.3359, 0.0495], ["C", 0.1667, 0.5, 0.0611], ["C", 0.3333, 0.8333, 0.0611], ["C", 0.1667, 1.0, 0.0611], ["C", 0.3333, 0.3333, 0.0611], ["C", 0.5, 0.6667, 0.0611], ["C", 0.5, 0.1667, 0.0611], ["C", 0.6667, 0.5, 0.0611], ["C", 0.8333, 0.8333, 0.0611], ["C", 0.6667, 1.0, 0.0611], ["C", 0.8333, 0.3333, 0.0611], ["C", 0.0, 0.6667, 0.0611], ["C", 0.0, 0.1667, 0.0611], ["Si", 0.1667, 0.5, 0.0979], ["Si", 0.3333, 0.8333, 0.0979], ["Si", 0.1667, 1.0, 0.0979], ["Si", 0.3333, 0.3333, 0.0979], ["Si", 0.5, 0.6667, 0.0979], ["Si", 0.5, 0.1667, 0.0979], ["Si", 0.6667, 0.5, 0.0979], ["Si", 0.8333, 0.8333, 0.0979], ["Si", 0.6667, 1.0, 0.0979], ["Si", 0.8333, 0.3333, 0.0979], ["Si", 0.0, 0.6667, 0.0979], ["Si", 0.0, 0.1667, 0.0979], ["C", 0.1667, 0.6667, 0.1102], ["C", 0.3333, 0.0, 0.1102], ["C", 0.1667, 0.1667, 0.1102], ["C", 0.3333, 0.5, 0.1102], ["C", 0.5, 0.8333, 0.1102], ["C", 0.5, 0.3333, 0.1102], ["C", 0.6667, 0.6667, 0.1102], ["C", 0.8333, 0.0, 0.1102], ["C", 0.6667, 0.1667, 0.1102], ["C", 0.8333, 0.5, 0.1102], ["C", 0.0, 0.8333, 0.1102], ["C", 0.0, 0.3333, 0.1102], ["Si", 0.1667, 0.6667, 0.1469], ["Si", 0.3333, 0.0, 0.1469], ["Si", 0.1667, 0.1667, 0.1469], ["Si", 0.3333, 0.5, 0.1469], ["Si", 0.5, 0.8333, 0.1469], ["Si", 0.5, 0.3333, 0.1469], ["Si", 0.6667, 0.6667, 0.1469], ["Si", 0.8333, 0.0, 0.1469], ["Si", 0.6667, 0.1667, 0.1469], ["Si", 0.8333, 0.5, 0.1469], ["Si", 0.0, 0.8333, 0.1469], ["Si", 0.0, 0.3333, 0.1469], ["C", 1.0, 0.5, 0.159], ["C", 0.1667, 0.8333, 0.159], ["C", 0.0, 0.0, 0.159], ["C", 0.1667, 0.3333, 0.159], ["C", 0.3333, 0.6667, 0.159], ["C", 0.3333, 0.1667, 0.159], ["C", 0.5, 0.5, 0.159], ["C", 0.6667, 0.8333, 0.159], ["C", 0.5, 1.0, 0.159], ["C", 0.6667, 0.3333, 0.159], ["C", 0.8333, 0.6667, 0.159], ["C", 0.8333, 0.1667, 0.159], ["Si", 1.0, 0.5, 0.1958], ["Si", 0.1667, 0.8333, 0.1958], ["Si", 0.0, 0.0, 0.1958], ["Si", 0.1667, 0.3333, 0.1958], ["Si", 0.3333, 0.6667, 0.1958], ["Si", 0.3333, 0.1667, 0.1958], ["Si", 0.5, 0.5, 0.1958], ["Si", 0.6667, 0.8333, 0.1958], ["Si", 0.5, 1.0, 0.1958], ["Si", 0.6667, 0.3333, 0.1958], ["Si", 0.8333, 0.6667, 0.1958], ["Si", 0.8333, 0.1667, 0.1958], ["C", 0.1667, 0.6667, 0.2081], ["C", 0.3333, 0.0, 0.2081], ["C", 0.1667, 0.1667, 0.2081], ["C", 0.3333, 0.5, 0.2081], ["C", 0.5, 0.8333, 0.2081], ["C", 0.5, 0.3333, 0.2081], ["C", 0.6667, 0.6667, 0.2081], ["C", 0.8333, 0.0, 0.2081], ["C", 0.6667, 0.1667, 0.2081], ["C", 0.8333, 0.5, 0.2081], ["C", 0.0, 0.8333, 0.2081], ["C", 0.0, 0.3333, 0.2081], ["H", 0.1667, 0.6667, 0.2289], ["H", 0.3333, 0.0, 0.2289], ["H", 0.1667, 0.1667, 0.2289], ["H", 0.3333, 0.5, 0.2289], ["H", 0.5, 0.8333, 0.2289], ["H", 0.5, 0.3333, 0.2289], ["H", 0.6667, 0.6667, 0.2289], ["H", 0.8333, 0.0, 0.2289], ["H", 0.6667, 0.1667, 0.2289], ["H", 0.8333, 0.5, 0.2289], ["H", 0.0, 0.8333, 0.2289], ["H", 0.0, 0.3333, 0.2289], ["Hf", 0.1375, 0.498, 0.944], ["Ba", 0.7991, 0.0021, 0.5999], ["N", 0.8572, 0.5806, 0.8021], ["N", 0.9097, 0.1564, 0.8581], ["N", 0.0315, 0.7307, 0.7022], ["O", 0.7994, 0.4109, 0.8649], ["Ba", 0.6664, 0.9182, 0.8511], ["Ba", 0.3755, 0.5183, 0.7263], ["N", 0.5094, 0.0422, 0.5666], ["O", 0.6869, 0.8625, 0.9681], ["O", 0.1269, 0.6635, 0.6422], ["N", 0.9828, 0.3796, 0.9133], ["O", 0.3681, 0.4939, 0.62], ["N", 0.6499, 0.1236, 0.8961], ["O", 0.373, 0.937, 0.7184], ["Hf", 0.8482, 0.2673, 0.8831], ["O", 0.0017, 0.0218, 0.9684], ["Ba", 0.5271, 0.6806, 0.9377], ["N", 0.0157, 0.2999, 0.7965], ["Ba", 0.2741, 0.1967, 0.5905], ["N", 0.1477, 0.342, 0.9648], ["Ba", 0.7333, 0.286, 0.7916], ["O", 0.1878, 0.4853, 0.8405], ["O", 0.0129, 0.0005, 0.5676], ["O", 0.4189, 0.0804, 0.8074], ["O", 0.2885, 0.6576, 0.7518], ["Hf", 0.0802, 0.2755, 0.8336], ["Ba", 0.5106, 0.4318, 0.6559], ["N", 0.0829, 0.9072, 0.9176], ["O", 0.4958, 0.488, 0.9661], ["Hf", 0.4808, 0.6363, 0.5873], ["Hf", 0.8143, 0.5797, 0.8397], ["Ba", 0.9027, 0.2833, 0.725], ["O", 0.8322, 0.6788, 0.9665], ["O", 0.5766, 0.2564, 0.6356], ["Hf", 0.7731, 0.9491, 0.7717], ["O", 0.1373, 0.2897, 0.7364], ["Ba", 0.0616, 0.1969, 0.663], ["O", 0.521, 0.0041, 0.9686], ["O", 0.4983, 0.8125, 0.6115], ["N", 0.6993, 0.0597, 0.7524], ["Ba", 0.1367, 0.6076, 0.8776], ["Ba", 0.0098, 0.9407, 0.871], ["O", 0.6398, 0.1464, 0.6834], ["Ba", 0.0806, 0.8867, 0.8028], ["Ba", 0.3555, 0.9159, 0.9325], ["O", 0.5671, 0.663, 0.6837], ["Ba", 0.4421, 0.913, 0.7744], ["O", 0.171, 0.8379, 0.9692], ["Hf", 0.2055, 0.7474, 0.7255], ["N", 0.9933, 0.5154, 0.9654], ["O", 0.3014, 0.9655, 0.6147], ["Ba", 0.0908, 0.4485, 0.5991], ["O", 0.3253, 0.1442, 0.9676], ["Ba", 0.1206, 0.5748, 0.7962], ["O", 0.8101, 0.5038, 0.662], ["Hf", 0.1273, 0.2342, 0.773], ["O", 0.9588, 0.502, 0.5649], ["Hf", 0.3814, 0.2424, 0.8129], ["Hf", 0.7551, 0.291, 0.6557], ["O", 0.7479, 0.3843, 0.7461], ["O", 0.8446, 0.2492, 0.6257], ["N", 0.1889, 0.8396, 0.567], ["Hf", 0.0292, 0.5841, 0.6753], ["O", 0.0177, 0.7273, 0.8499], ["Hf", 0.0146, 0.8582, 0.9533], ["O", 0.6694, 0.7537, 0.7553], ["Ba", 0.7926, 0.4768, 0.9344], ["O", 0.6425, 0.8898, 0.8033], ["O", 0.3284, 0.2223, 0.6848], ["O", 0.2887, 0.6477, 0.9167], ["O", 0.2114, 0.6094, 0.6966], ["N", 0.3492, 0.3265, 0.7803], ["Ba", 0.021, 0.8014, 0.6035], ["N", 0.3314, 0.6638, 0.5684], ["Ba", 0.2408, 0.2313, 0.9351], ["Ba", 0.6864, 0.2895, 0.5883], ["O", 0.3258, 0.6644, 0.9677], ["O", 0.7425, 0.7203, 0.8459], ["O", 0.9507, 0.3652, 0.6769], ["O", 0.1319, 0.7966, 0.7586], ["O", 0.9045, 0.0101, 0.6957], ["Ba", 0.6312, 0.9139, 0.7079], ["N", 0.6606, 0.7901, 0.5677], ["O", 0.1628, 0.3236, 0.5658], ["O", 0.5664, 0.3938, 0.8305], ["N", 0.1969, 0.1655, 0.8342], ["Ba", 0.1112, 0.0245, 0.7223], ["N", 0.9937, 0.0148, 0.7703], ["N", 0.4972, 0.4628, 0.568], ["O", 0.8353, 0.1862, 0.5657], ["Ba", 0.5704, 0.6073, 0.8002], ["Ba", 0.3603, 0.0243, 0.6609], ["Ba", 0.7836, 0.1382, 0.9494], ["O", 0.6746, 0.3108, 0.9681], ["Ba", 0.5201, 0.2318, 0.871], ["O", 0.9881, 0.9829, 0.6338], ["Ba", 0.525, 0.2153, 0.7221], ["Ba", 0.8448, 0.7827, 0.6702], ["Hf", 0.3684, 0.8757, 0.5879], ["Ba", 0.3817, 0.6841, 0.6526], ["Ba", 0.8495, 0.6493, 0.7486]]}, "definitions": "The barrier for holes is the channel's valence edge less the insulator's, and that for electrons is the insulator's conduction edge less the channel's. By our own rule, the glass's valence edge passes over one filled level for every 20 anions, which in oxides usually puts it 0.2 to 0.7 eV under the highest, and with nitrogen can put it further. Its conduction edge passes over up to as many empty levels that are spread over fewer than ten atoms.", "run_times": ["r²SCAN and HSE06 on the channel's crystal (8 atoms): 8 s on 16 vCPUs (Intel Xeon).", "melt, quench and vibrations of the glass with PET-MAD, 6 runs (92 atoms): 1,014 to 1,491 s each on 4 vCPUs (AMD EPYC, Intel Xeon).", "r²SCAN relaxation of the glass in the DFT code, 6 runs (92 atoms): 369 to 1,462 s each on 16 vCPUs (Intel Xeon).", "levels of the glass in the DFT code, once with HSE06 and twice with dielectric-dependent PBE0, 6 runs (92 atoms): 585 to 934 s each on 16 vCPUs (Intel Xeon).", "melt and quench of the insulator on the channel with PET-MAD, 10 runs (270 atoms): 1,152 to 1,790 s each on 16 vCPUs (AMD EPYC, Intel Xeon).", "r²SCAN relaxation of the stack in the DFT code, 10 runs (366 atoms): 453 to 1,149 s each on 16 vCPUs (Intel Xeon)."]}